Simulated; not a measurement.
{"formula": "AgInSe2", "space_group": "R3m", "property": "relaxed structure and formation energy", "method": {"name": "r²SCAN+rVV10", "program": "dft", "known_error": "On compounds with a large volume per atom in our tests, it missed measured formation enthalpies by 0.06 eV per atom and volumes by 1.7% on average. Its competing phases and elements may have used any of our builds. Put on one zero, their energies agreed within 0.13 meV per atom in nine of ten, but about one magnetic run in fifty ended in another state."}, "notes": ["The hull is built from a list of measured and predicted phases of these elements, in the same method. Most of those were relaxed by a learned potential and then loosely by DFT, which in a few left the potential's cell as it was.", "In our tests the cohesive energies of 22 transition metals missed by 0.4 eV per atom on average, and a compound carries its elements' errors in proportion.", "A label such as Se1 counts that element's sites, in the structure's order.", "The formation energy is relative to fcc Ag, fcc In and trigonal Se.", "The relaxed crystal is itself among the listed phases, one from the Materials Project.", "r²SCAN+rVV10 puts Cu's and Ag's filled d levels too high, so such a compound's gap is typically 0.6 to 1.1 eV too narrow, and can close."], "caution": "Some of these results are doubtful; see the notes after them.", "values": {"formation_energy_eV_per_atom": -0.415, "energy_above_hull_meV_per_atom": 84, "cohesive_energy_eV_per_atom": 3.22, "band_gap_eV": 0.0, "states_at_fermi_level_per_eV_per_atom": 0.18, "unenhanced_sommerfeld_coefficient_mJ_per_K2_per_mol_of_atoms": 0.43, "density_g_per_cm3": 5.69, "volume_Å3_per_atom": 27.79, "magnetic_order": "none", "dimensions_of_bonding": 3, "is_polar": true, "nearest_neighbours_Å": {"In–Se": 2.51, "Ag–Se": 2.55}, "neighbours": {"Ag": "4 Se (3 at 2.55 and 1 at 2.76 Å) [AgSe₄ tetrahedron, angles 102 to 115°]", "In": "4 Se (1 at 2.51 and 3 at 2.71 Å) [InSe₄ tetrahedron, angles 105 to 113°]", "Se1": "1 In at 2.51 Å and 3 Ag at 2.55 Å", "Se2": "3 In at 2.71 Å and 1 Ag at 2.76 Å"}, "shortest_distances_of_other_pairs_Å": {"Ag–In": 3.95}, "lowest_mixture_of_other_formulas": [{"formula": "AgIn3Se5", "space_group": "P1", "share_of_atoms": 0.75, "formation_energy_eV_per_atom": -0.6, "structure_is_by_analogy": true}, {"formula": "Ag2Se", "space_group": "P2_12_12_1", "share_of_atoms": 0.25, "formation_energy_eV_per_atom": -0.125, "structure_is_from": "the Materials Project"}], "energy_above_that_mixture_meV_per_atom": 66}, "measured": ["Measured on AgInSe2 (chalcopyrite, I-42d): band gap 1.25 eV.", "Measured on AgInSe2 (chalcopyrite, I-42d): band gap 1.24 eV (direct).", "Measured on AgInSe2 (chalcopyrite, I-42d): band gap 1.2 eV (298 K).", "Measured on AgInSe2 (I-42d): cohesive energy 3.122 eV per atom (mass spectrometry).", "Measured on AgInSe2 (I-42d): cohesive energy 3.122 eV per atom (heat of atomization).", "Measured on AgInSe2 (chalcopyrite, I-42d): density 5.8 g/cm³.", "Measured on AgInSe2 (chalcopyrite, I-42d): density 5.81 g/cm³ (X-ray).", "Measured on AgInSe2 (I-42d): formation enthalpy -241.8 kJ/mol, or -0.6265 eV/atom.", "Measured on AgInSe2 (I-42d): formation enthalpy -241.8 kJ/mol.", "Measured on InAgSe2 (I-42d): volume 27.00 Å³/atom (diffraction)."], "structure": {"cell": {"a": 4.316, "c": 20.672}, "sites": [["Ag", "3a", 0, 0, 0], ["In", "3a", 0, 0, 0.4814], ["Se", "3a", 0, 0, 0.36], ["Se", "3a", 0, 0, 0.8666]], "relaxed_in": "r²SCAN+rVV10", "before_relaxation": {"source": "a calculated one from the Alexandria database", "space_group": "R3m", "cell": {"a": 4.382, "c": 21.063}, "sites": [["Ag", "3a", 0, 0, 0], ["In", "3a", 0, 0, 0.481], ["Se", "3a", 0, 0, 0.3597], ["Se", "3a", 0, 0, 0.8659]]}}, "notes_on_the_results": {"notes": ["A learned potential took the relaxation's first steps, and DFT finished it. Its relaxation looked for no distortion of lower symmetry, except any that an order of spins or orbitals brings. A separate calculation of its harmonic phonons, in the same method, gave an imaginary mode. That may mean that the crystal would distort at 0 K, but in a metal or a magnet it can also be only an error of that calculation. These values are for the structure as given.", "The states at the Fermi level are averaged over about 0.1 eV. Its bands overlap so little that this average may be what gives it most of them, so they and the Sommerfeld coefficient are only rough.", "Through its 4 Se, Ag shares corners with 6 Ag (Ag–Se–Ag 115°) and 6 In. Through its 4 Se, In shares corners with 6 Ag and 6 In (In–Se–In 105°).", "The crystal lies 84 meV per atom above another structure of this formula, a measured one (COD 1509409) in space group I-42d. That structure has a formation energy of −0.499 eV per atom and 27.6 Å³ per atom, and is listed with 8 atoms in its primitive cell. On its own mesh of k-points, that structure's gap is 0.4 eV in r²SCAN+rVV10 (a full calculation, which looks between those k-points, may find it up to 1 eV narrower, or closed).", "No lower state came from starting with parallel spins.", "It has no gap, as the valence and conduction bands overlap, by at least 0.20 eV."]}, "run_times": {"relaxation_and_ground_state": ["The learned potential PET-MAD, first guess at the structure, which DFT may not use (4 atoms): 10 s on 4 vCPUs (Intel Xeon).", "r²SCAN+rVV10 single point, 4 runs (4 atoms): from 8 s (256 k-points, light settings) to 16 s (256 k-points, spin-polarised, light settings) on 4 vCPUs (AMD EPYC), summing to 47 s.", "r²SCAN+rVV10 relaxation (4 atoms, 392 k-points, 7 steps): 34 s on 4 vCPUs (AMD EPYC).", "r²SCAN+rVV10 relaxation (4 atoms, 2,048 k-points, 7 steps): 26 s on 16 vCPUs (AMD EPYC).", "r²SCAN+rVV10 single point with band energies, 2 runs (4 atoms, 500 k-points): 12 s (bands at 14 k-points) and 18 s (bands at 213 k-points) on 4 vCPUs (AMD EPYC).", "r²SCAN+rVV10 single point with band energies (4 atoms, 500 k-points, bands at 663 k-points): 19 s on 16 vCPUs (AMD EPYC).", "Together these used 20 vCPU-minutes."]}}